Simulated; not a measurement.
{"formula": "Gd3Cu3Sb4", "space_group": "I-43d", "property": "electronic permittivity and Born charges", "method": {"name": "HSE06 perturbation theory, with the ions held, on the structure from r²SCAN, in its magnetic order and averaged over that order's domains", "program": "dft", "known_error": "In our tests of HSE06 on 15 magnetic insulators, beside four in which it gave no value or didn't finish, the electronic permittivity was typically 6% from the measured one, and no crystal's mean error was much over 10%, except in two compounds of Eu, whose values were 20 and 51% too high."}, "notes": ["The indices and the reflectance, at normal incidence, hold well below the gap and above the vibrations, and the polarisability is by Clausius and Mossotti's relation.", "Tensors have x along a and y in the plane of a and b, and a Born tensor is that of the atom at its site's listed position, with a row for each direction of the field.", "The structure's stability wasn't tested in HSE06.", "The values leave out spin–orbit coupling.", "The remaining notes are on the crystal's structure and ground state.", "r²SCAN can choose the wrong magnetic order, or give one to a crystal that really has none."], "caution": "Some of these results are doubtful; see the notes after them.", "structure": {"cell": {"a": 9.616}, "sites": [["Gd", "12a", 0.375, 0, 0.25], ["Cu", "12b", 0.875, 0, 0.25], ["Sb", "16c", 0.0784, 0.0784, 0.0784]], "relaxed_in": "r²SCAN", "starting_structure": "a calculated one from the Materials Project"}, "values": {"electronic_permittivity": 21.1, "refractive_index": 4.59, "principal_refractive_indices": [4.59, 4.59, 4.59], "birefringence": 0.0, "reflectance_below_the_gap": 0.412, "electronic_polarisability_Å3_per_formula_unit": 46.2, "electronic_permittivity_tensor": [[21.1, 0, 0], [0, 21.1, 0], [0, 0, 21.1]], "born_charges_e": [{"site": "Gd", "mean": 3.52, "tensor": [[4.17, 0, 0], [0, 3.19, 0.03], [0, -0.03, 3.19]]}, {"site": "Cu", "mean": -0.47, "tensor": [[-0.13, 0, 0], [0, -0.64, 0.02], [0, -0.02, -0.64]]}, {"site": "Sb", "mean": -2.29, "tensor": [[-2.29, -0.42, 0.14], [0.14, -2.29, -0.42], [-0.42, 0.14, -2.29]]}]}, "ground_state": {"method": "r²SCAN", "program": "dft", "energy_above_hull_meV_per_atom": 0, "magnetic_order": "ferrimagnetic", "kind_of_order_is_decided_in_this_method": false}, "notes_on_the_results": {"notes": ["Those differ slightly, which adds to the error of any difference between the runs, and can by itself fail a check.", "The field's first k-mesh was too coarse, so HSE06's response is from a finer one.", "Where the gap without exact exchange is narrow or closed, as it is here, HSE06's electronic permittivity can be far off.", "The remaining notes are on the crystal's structure and ground state.", "The magnetic order is undecided, since the lowest states are too close to rank with confidence.", "The ground state's band edges weren't searched for again with spin–orbit coupling, so its gap with that may be too wide.", "In r²SCAN, a gap as narrow as this crystal's is often half the real one, or less."]}, "run_times": {"this_property": ["HSE06 single point (20 atoms, 3×3×3 k-mesh, spin-polarised): 3.0 min on 16 vCPUs (Intel Xeon).", "HSE06 DFPT permittivity and Born charges with their ground state, with its SCF unconverged (20 atoms, 3×3×3 k-mesh, spin-polarised): 4.6 min on 32 vCPUs (Intel Xeon).", "HSE06 DFPT permittivity and Born charges with their ground state (20 atoms, 3×3×3 k-mesh, spin-polarised): 1.8 h on 32 vCPUs (Intel Xeon).", "PBEsol single point, 2 runs (20 atoms, spin-polarised): 23 s (3×3×3 k-mesh) and 41 s (5×5×5 k-mesh) on 4 vCPUs (AMD EPYC).", "PBEsol single point with band energies, 3 runs (20 atoms, 5×5×5 k-mesh, spin-polarised): from 46 s (bands at 14 k-points) to 64 s (bands at 65 k-points) on 16 vCPUs (Intel Xeon), summing to 2.7 min.", "HSE06 DFPT permittivity and Born charges with their ground state (20 atoms, 5×5×5 k-mesh, further k-points of its own for the field's response, spin-polarised): 5.8 h on 32 vCPUs (Intel Xeon).", "Together these used 246 vCPU-hours."]}}